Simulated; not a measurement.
{"formula": "Ra2FePaO6", "space_group": "Fm-3m", "property": "refractive index and optical absorption", "method": {"name": "r²SCAN+U by independent particles, moved to HSE06's gap, without excitons, local fields, phonons or spin–orbit coupling", "program": "dft", "known_error": "We have no test on magnets, and in our tests on 54 other crystals with direct gaps over 1.2 eV, it missed the refractive index measured below the gap by 3% on average."}, "notes": ["Spin–orbit coupling, which is left out, narrows the band gap by an estimated 0.22 eV, and may move the onsets by as much.", "The onsets share the error of HSE06's gap. In our tests on 44 magnetic insulators of 3d metals, HSE06 missed the measured gap, mostly an edge of absorption, by 0.7 eV on average, and was usually too wide.", "The remaining notes are on the crystal's structure and ground state.", "Nearly all the compounds of Ra from which the hull is built are copies of like elements' compounds, so a missing competing phase is likelier than usual.", "Few compounds of Pa have been made, so a missing competing phase is likelier than usual.", "In our tests on oxides, the gap in r²SCAN with a U missed measured ones by 0.5 eV on average, and was about as often too wide as too narrow.", "With spin–orbit coupling a gap in r²SCAN+U is usually too narrow, so it needn't be nearer the real one than the gap without.", "r²SCAN+U can choose the wrong magnetic order, or give one to a crystal that really has none."], "caution": "Some of these results are doubtful; see the notes after them.", "values": {"refractive_index_at_long_wavelengths": 2.12, "electronic_permittivity": 4.51, "refractive_index_at_589_nm": 2.19, "abbe_number": 24, "onset_of_direct_absorption_at_1_per_μm_eV": 3.7, "onset_above_band_gap_eV": 0.19, "onset_of_direct_absorption_at_10_per_μm_eV": 4.32, "direct_absorption_at_589_nm_per_μm": 0, "efficiency_of_an_ideal_solar_cell_0.5_μm_thick_by_direct_absorption_percent": 0.6}, "structure": {"cell": {"a": 8.515}, "sites": [["Ra", "8c", 0.25, 0.25, 0.25], ["Fe", "4a", 0, 0, 0], ["Pa", "4b", 0.5, 0.5, 0.5], ["O", "24e", 0.2437, 0, 0]], "relaxed_in": "r²SCAN+U (U = 2.5 eV on Fe)", "starting_structure": "a guess, made by putting other elements into another crystal's structure, with its cell estimated from like compounds, by learned potentials and a fit to DFT's volumes"}, "ground_state": {"method": "r²SCAN+U", "program": "dft", "energy_above_hull_meV_per_atom": 0, "magnetic_order": "antiferromagnetic"}, "notes_on_the_results": {"notes": ["Every transition is moved up by 0.98 eV, which makes the least direct gap 3.57 eV, as in HSE06. The band gap in HSE06 is 3.51 eV, and without phonons nothing is absorbed between the two.", "The transition across r²SCAN+U's least direct gap is weak: its Kane energy 2|p|²/m is 0.02 eV, as a mean over polarisations. The first transition at that point whose mean Kane energy is 1 eV or more lies 2.57 eV higher.", "Some polarisation reaches 1 per μm at 3.66 eV, and at 3.74 eV all of them do, a spread of 0.08 eV.", "Up to 11 eV, the mean ε₂, smoothed by 0.1 eV, has 5 peaks, of which the lowest in energy and the most prominent are 3.3 at 4.5 eV, 4.2 at 6.1 eV, 3.7 at 7.5 eV and 6.4 at 9.3 eV.", "In a magnet one shift for all transitions is crude, and those within an ion's own shell, which colour many such crystals, are missing. Its magnetic order, with its orbitals, has less symmetry than the given structure, and so adds to any difference between polarisations. Domains, or warmth, would average that part out. If p, d or f levels of Pa form a band edge, spin–orbit coupling mixes them, which can brighten a weak or forbidden transition, though not one that parity forbids, and can shrink the spread between polarisations. r²SCAN+U misplaces the f levels of Pa, so the transitions from or to them are unreliable.", "The order of its spins splits polarisations that the given structure makes alike, so the spread of the onsets is unsure, and the birefringence may owe something to that order.", "The remaining notes are on the crystal's structure and ground state.", "In rougher runs, whose k-points may differ, another magnetic order lies only 1.9 meV per Fe above the one that is given, and has a gap in r²SCAN+U that is about 0.3 eV narrower."]}, "run_times": {"this_property": ["HSE06 single point with band energies (20 atoms, 16 k-points, bands at 5 k-points, spin-polarised): 6.8 min on 32 vCPUs (Intel Xeon).", "r²SCAN+U single point with independent-particle optics, 2 runs (20 atoms, 108 k-points, spin-polarised): 46 s (1 k-point for the optics, 87 empty bands) and 12 min (119 empty bands, k·p interpolation between the k-points) on 16 vCPUs (Intel Xeon).", "Together these used 7.1 vCPU-hours."]}}